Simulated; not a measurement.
{"material": "W(110) on Ti-ended Ti₂AlN(0001) (211 MAX structure)", "family": "metal films on conducting carbides and nitrides", "design": {"metal": "W(110)", "substrate": "Ti2AlN(0001):Ti"}, "interface": "W(110) on Ti-ended Ti₂AlN(0001) (211 MAX structure)", "metal_structure": "bcc", "model": "A clean film on a clean face, at 0 K. It is strained to a common cell with at least six of its atoms to a layer, and never to a smaller one or a multiple of that, even where the two lattices match, so it usually meets the face at many different sites. The work of adhesion is the work to part them, or twice the metal's surface energy if that is less. The contact angle follows from it by the Young–Dupré equation.", "method": "r²SCAN+rVV10 with PAW at 450 eV, in the DFT code. The learned potential PET-MAD searched for the face's reconstruction and the film's placing, and DFT relaxed the lowest that it found, with the ceramic's lower half held and the film's outer layers rigid. There is no dipole correction. Each material's crystal and surface energy, and an insulator's band edges, were calculated once beforehand, and aren't among this design's timed runs.", "check_against_measurements": {"summary": "The work of adhesion was compared with published wetting, mostly read at second hand (Samsonov 1980, Xiao 1996, Nicholas 1998, Frage 2002, and others). Nearly all is of liquid drops, whose works were divided by 0.78, the median ratio of the liquids' measured tensions to the calculated surface energies. Only six pairs on these crystals were scored, too few for a verdict. Changes between Ag, Cu, Co and Ni on TiN were 0.89 J/m² off, against 1.68 for predicting none. The one change of substrate was 2.7 J/m² off, against a single doubtful angle for Co on ZrN, so the least change is supported only for a change of metal. On TiN and TiC, Ag, Cu, Co and Sn came out 0.5 to 1.2 J/m² too high. Pairs that reacted in the laboratory or were disputed were left out, though some are allowed here, such as Co on TiC. The angle was not scored, and the height is unchecked. Those six are all on the rock salt structure. Two that were found later, Cu on Mo₂C and Ag on Ti₂SnC, were missed by 0.1 and 0.2 J/m². The second was calculated to wet fully, so its value is just twice silver's surface energy. The other structures are unchecked, as are films of Sb, Bi and compounds.", "properties": {"work of adhesion": {"bar": "missed, with an error in a change of 1.30 J/m² where at most 0.45 was allowed, on 4 independent changes where 8 were needed", "least_change_taken_as_resolved": "1.5 J/m²"}}}, "warnings": ["This face's ending names its highest atoms, or an ionic crystal's highest cation, which needn't make up its whole outer plane."], "work_of_adhesion_J_per_m2": 6.26, "work_to_part_J_per_m2": 6.26, "work_to_part_before_sides_relax_J_per_m2": 6.4, "work_to_part_by_PET_MAD_J_per_m2": 5.96, "given_back_as_sides_relax_J_per_m2": {"film": 0.06, "ceramic": 0.08}, "contact_angle_degrees": 53, "metal_surface_energy_J_per_m2": 3.91, "ceramic_surface_energy_mean_of_both_faces_J_per_m2": 2.55, "first_layer_above_highest_ceramic_atom_angstrom": 2.33, "first_layer_to_nearest_ceramic_atom": {"W–Al": {"least_angstrom": 7.05, "mean_angstrom": 7.06, "film_atoms": 11, "film_atoms_near_the_least": 11, "near_means_within_angstrom": 0.35}, "W–Ti": {"least_angstrom": 2.71, "mean_angstrom": 2.74, "film_atoms": 11, "film_atoms_near_the_least": 11, "near_means_within_angstrom": 0.35}, "W–N": {"least_angstrom": 3.58, "mean_angstrom": 3.67, "film_atoms": 11, "film_atoms_near_the_least": 11, "near_means_within_angstrom": 0.35}}, "in_the_top_angstrom_of_a_cell_of_the_bare_face": "1 Ti", "area_angstrom2": 76.4, "film_principal_strains": [0.0018, -0.0184], "angle_as_laid_between_film_shortest_in_plane_bond_and_face_shortest_repeat_degrees": 0.0, "k_mesh": [5, 2, 1], "crystals": ["Ti₂AlN is indexed in P63/mmc, with a = 2.971 Å, c = 13.601 Å, as DFT relaxed it. It started from the Materials Project's entry mp-4978, which PET-MAD relaxed first."], "structure_relaxed_by_PET_MAD": {"cell_angstrom": [[-0.0, 5.146, 0.0], [-14.855, 0.0, 0.0], [0.0, 0.0, 31.495]], "elements": ["Al", "Al", "Al", "Al", "Al", "Al", "Al", "Al", "Al", "Al", "Ti", "Ti", "Ti", "Ti", "Ti", "Ti", "Ti", "Ti", "Ti", "Ti", "N", "N", "N", "N", "N", "N", "N", "N", "N", "N", "Ti", "Ti", "Ti", "Ti", "Ti", "Ti", "Ti", "Ti", "Ti", "Ti", "Al", "Al", "Al", "Al", "Al", "Al", "Al", "Al", "Al", "Al", "Ti", "Ti", "Ti", "Ti", "Ti", "Ti", "Ti", "Ti", "Ti", "Ti", "N", "N", "N", "N", "N", "N", "N", "N", "N", "N", "Ti", "Ti", "Ti", "Ti", "Ti", "Ti", "Ti", "Ti", "Ti", "Ti", "W", "W", "W", "W", "W", "W", "W", "W", "W", "W", "W", "W", "W", "W", "W", "W", "W", "W", "W", "W", "W", "W", "W", "W", "W", "W", "W", "W", "W", "W", "W", "W", "W", "W", "W", "W", "W", "W", "W", "W", "W", "W", "W", "W"], "positions_angstrom": [[-11.884, 1.715, 5.5], [-13.369, 4.288, 5.5], [-8.913, 1.715, 5.5], [-10.398, 4.288, 5.5], [-5.942, 1.715, 5.5], [-7.427, 4.288, 5.5], [-2.971, 1.715, 5.5], [-4.456, 4.288, 5.5], [0.0, 1.715, 5.5], [-1.485, 4.288, 5.5], [-10.398, 0.858, 7.725], [-11.884, 3.43, 7.725], [-7.427, 0.858, 7.725], [-8.913, 3.43, 7.725], [-4.456, 0.858, 7.725], [-5.942, 3.43, 7.725], [-1.485, 0.858, 7.725], [-2.971, 3.43, 7.725], [-13.369, 0.858, 7.725], [0.0, 3.43, 7.725], [-11.884, 5.146, 8.906], [-13.369, 2.573, 8.906], [-8.913, 5.146, 8.906], [-10.398, 2.573, 8.906], [-5.942, 5.146, 8.906], [-7.427, 2.573, 8.906], [-2.971, 5.146, 8.906], [-4.456, 2.573, 8.906], [0.0, 5.146, 8.906], [-1.485, 2.573, 8.906], [-11.884, 1.715, 10.068], [-13.369, 4.288, 10.068], [-8.913, 1.715, 10.068], [-10.398, 4.288, 10.068], [-5.942, 1.715, 10.068], [-7.427, 4.288, 10.068], [-2.971, 1.715, 10.068], [-4.456, 4.288, 10.068], [-0.0, 1.715, 10.068], [-1.486, 4.288, 10.068], [-10.396, 0.849, 12.303], [-11.88, 3.434, 12.301], [-7.428, 0.839, 12.301], [-8.912, 3.414, 12.303], [-4.457, 0.856, 12.293], [-5.944, 3.418, 12.297], [-1.484, 0.876, 12.292], [-2.97, 3.441, 12.292], [-13.367, 0.872, 12.298], [0.002, 3.451, 12.295], [-11.886, 1.712, 14.542], [-13.373, 4.317, 14.544], [-8.911, 1.664, 14.538], [-10.397, 4.254, 14.54], [-5.942, 1.68, 14.528], [-7.427, 4.236, 14.534], [-2.972, 1.735, 14.526], [-4.458, 4.279, 14.524], [-0.003, 1.76, 14.54], [-1.488, 4.328, 14.532], [-11.893, 5.16, 15.69], [-13.38, 2.624, 15.68], [-8.907, 5.078, 15.707], [-10.4, 2.54, 15.702], [-5.93, 5.095, 15.678], [-7.416, 2.5, 15.695], [-2.969, 5.17, 15.66], [-4.448, 2.558, 15.665], [-0.008, 5.213, 15.67], [-1.489, 2.628, 15.664], [-10.372, 0.818, 16.862], [-11.877, 3.463, 16.858], [-7.386, 0.744, 16.884], [-8.871, 3.33, 16.882], [-4.441, 0.834, 16.874], [-5.91, 3.351, 16.88], [-1.505, 0.944, 16.876], [-2.974, 3.467, 16.872], [-13.384, 0.953, 16.875], [-0.026, 3.545, 16.88], [-3.676, 7.299, 19.22], [-2.324, 4.906, 19.227], [-0.978, 7.685, 19.248], [-6.38, 6.939, 19.237], [-5.03, 4.552, 19.224], [-9.07, 6.479, 19.269], [-7.721, 4.152, 19.262], [-11.797, 5.924, 19.261], [-10.435, 8.784, 19.257], [-14.498, 5.355, 19.279], [-13.153, 8.204, 19.282], [-3.005, 8.715, 21.493], [-1.658, 6.367, 21.5], [-0.308, 4.027, 21.51], [-5.7, 8.275, 21.498], [-4.352, 5.923, 21.492], [-8.406, 7.816, 21.51], [-7.051, 5.476, 21.506], [-11.107, 7.331, 21.524], [-9.759, 5.003, 21.516], [-13.808, 6.839, 21.518], [-12.456, 4.51, 21.524], [-3.679, 7.326, 23.759], [-2.328, 4.987, 23.759], [-0.978, 7.794, 23.759], [-6.38, 6.858, 23.759], [-5.029, 4.519, 23.759], [-9.081, 6.39, 23.759], [-7.73, 4.051, 23.759], [-11.782, 5.922, 23.759], [-10.431, 8.729, 23.759], [-14.482, 5.454, 23.759], [-13.132, 8.261, 23.759], [-3.004, 8.729, 25.995], [-1.653, 6.39, 25.995], [-0.303, 4.051, 25.995], [-5.704, 8.261, 25.995], [-4.354, 5.922, 25.995], [-8.405, 7.794, 25.995], [-7.055, 5.454, 25.995], [-11.106, 7.326, 25.995], [-9.756, 4.987, 25.995], [-13.807, 6.858, 25.995], [-12.457, 4.519, 25.995]]}, "structure_relaxed_by_DFT": {"cell_angstrom": [[-0.0, 5.146, 0.0], [-14.855, 0.0, 0.0], [0.0, 0.0, 31.495]], "elements": ["Al", "Al", "Al", "Al", "Al", "Al", "Al", "Al", "Al", "Al", "Ti", "Ti", "Ti", "Ti", "Ti", "Ti", "Ti", "Ti", "Ti", "Ti", "N", "N", "N", "N", "N", "N", "N", "N", "N", "N", "Ti", "Ti", "Ti", "Ti", "Ti", "Ti", "Ti", "Ti", "Ti", "Ti", "Al", "Al", "Al", "Al", "Al", "Al", "Al", "Al", "Al", "Al", "Ti", "Ti", "Ti", "Ti", "Ti", "Ti", "Ti", "Ti", "Ti", "Ti", "N", "N", "N", "N", "N", "N", "N", "N", "N", "N", "Ti", "Ti", "Ti", "Ti", "Ti", "Ti", "Ti", "Ti", "Ti", "Ti", "W", "W", "W", "W", "W", "W", "W", "W", "W", "W", "W", "W", "W", "W", "W", "W", "W", "W", "W", "W", "W", "W", "W", "W", "W", "W", "W", "W", "W", "W", "W", "W", "W", "W", "W", "W", "W", "W", "W", "W", "W", "W", "W", "W"], "positions_angstrom": [[-11.884, 1.715, 5.5], [-13.369, 4.288, 5.5], [-8.913, 1.715, 5.5], [-10.398, 4.288, 5.5], [-5.942, 1.715, 5.5], [-7.427, 4.288, 5.5], [-2.971, 1.715, 5.5], [-4.456, 4.288, 5.5], [0.0, 1.715, 5.5], [-1.485, 4.288, 5.5], [-10.398, 0.858, 7.725], [-11.884, 3.43, 7.725], [-7.427, 0.858, 7.725], [-8.913, 3.43, 7.725], [-4.456, 0.858, 7.725], [-5.942, 3.43, 7.725], [-1.485, 0.858, 7.725], [-2.971, 3.43, 7.725], [-13.369, 0.858, 7.725], [0.0, 3.43, 7.725], [-11.884, 5.146, 8.906], [-13.369, 2.573, 8.906], [-8.913, 5.146, 8.906], [-10.398, 2.573, 8.906], [-5.942, 5.146, 8.906], [-7.427, 2.573, 8.906], [-2.971, 5.146, 8.906], [-4.456, 2.573, 8.906], [0.0, 5.146, 8.906], [-1.485, 2.573, 8.906], [-11.884, 1.715, 10.068], [-13.369, 4.288, 10.068], [-8.913, 1.715, 10.068], [-10.398, 4.288, 10.068], [-5.942, 1.715, 10.068], [-7.427, 4.288, 10.068], [-2.971, 1.715, 10.068], [-4.456, 4.288, 10.068], [0.0, 1.715, 10.068], [-1.486, 4.288, 10.068], [-10.398, 0.844, 12.308], [-11.884, 3.432, 12.306], [-7.426, 0.835, 12.305], [-8.913, 3.408, 12.308], [-4.453, 0.853, 12.298], [-5.939, 3.415, 12.301], [-1.486, 0.874, 12.297], [-2.969, 3.438, 12.296], [-13.372, 0.87, 12.302], [-0.003, 3.448, 12.299], [-11.89, 1.715, 14.547], [-13.381, 4.32, 14.552], [-8.909, 1.665, 14.535], [-10.4, 4.256, 14.541], [-5.935, 1.682, 14.528], [-7.42, 4.239, 14.531], [-2.974, 1.739, 14.531], [-4.454, 4.283, 14.528], [-0.014, 1.765, 14.55], [-1.495, 4.333, 14.54], [-11.892, 5.159, 15.698], [-13.384, 2.627, 15.695], [-8.899, 5.072, 15.704], [-10.393, 2.533, 15.703], [-5.932, 5.096, 15.688], [-7.413, 2.498, 15.698], [-2.977, 5.174, 15.678], [-4.454, 2.561, 15.679], [-0.015, 5.217, 15.69], [-1.497, 2.633, 15.683], [-10.357, 0.805, 16.872], [-11.859, 3.454, 16.87], [-7.382, 0.743, 16.892], [-8.863, 3.325, 16.884], [-4.444, 0.831, 16.888], [-5.909, 3.348, 16.891], [-1.514, 0.95, 16.891], [-2.982, 3.468, 16.888], [-13.377, 0.946, 16.88], [-0.03, 3.546, 16.89], [-3.666, 7.297, 19.201], [-2.32, 4.916, 19.208], [-0.977, 7.706, 19.228], [-6.358, 6.919, 19.216], [-5.012, 4.539, 19.204], [-9.054, 6.473, 19.228], [-7.704, 4.135, 19.228], [-11.784, 5.958, 19.225], [-10.416, 8.793, 19.222], [-14.49, 5.386, 19.251], [-13.142, 8.246, 19.248], [-2.999, 8.722, 21.45], [-1.655, 6.378, 21.456], [-0.305, 4.037, 21.462], [-5.689, 8.273, 21.452], [-4.343, 5.924, 21.448], [-8.393, 7.815, 21.462], [-7.039, 5.473, 21.457], [-11.097, 7.335, 21.477], [-9.747, 5.005, 21.469], [-13.803, 6.848, 21.47], [-12.448, 4.517, 21.478], [-3.672, 7.328, 23.711], [-2.321, 4.989, 23.711], [-0.971, 7.795, 23.711], [-6.372, 6.86, 23.711], [-5.022, 4.521, 23.711], [-9.073, 6.392, 23.711], [-7.723, 4.053, 23.711], [-11.774, 5.924, 23.711], [-10.424, 8.731, 23.711], [-14.475, 5.456, 23.711], [-13.124, 8.263, 23.711], [-2.996, 8.731, 25.946], [-1.646, 6.392, 25.946], [-0.295, 4.053, 25.946], [-5.697, 8.263, 25.946], [-4.347, 5.924, 25.946], [-8.398, 7.795, 25.946], [-7.048, 5.456, 25.946], [-11.099, 7.328, 25.946], [-9.748, 4.989, 25.946], [-13.8, 6.86, 25.946], [-12.449, 4.521, 25.946]]}, "notes_on_the_results": {"warnings": ["The ceramic itself would cleave for less than the work of adhesion, at 5.10 J/m²."]}, "run_times": ["search of a film's placings with PET-MAD (124 atoms): 59 s on 16 vCPUs (AMD EPYC).", "r²SCAN+rVV10 relaxation of a slab, 5 runs (44 to 124 atoms): 31 to 184 s each on 16 vCPUs (AMD EPYC, Intel Xeon)."]}